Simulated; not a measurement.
{"formula": "Cs2KMnF6", "space_group": "Fm-3m", "property": "relaxed structure and ground state", "method": {"name": "vdW-DF-cx", "program": "VASP 6.6.1", "in_general": "The crystal is relaxed with density functional theory in VASP, a plane-wave PAW code, using vdW-DF-cx, a nonlocal van der Waals functional, with spin. DFT starts from a learned potential's guess (PET-MAD or PET-OMat) where that lies near the starting structure, and from the starting structure too where the guess goes far. A few collinear magnetic orders are tried wherever a moment survives, and the relaxation keeps the starting symmetry unless such an order lowers it. All this is at 0 K, for perfectly ordered crystals, without zero-point energy, spin–orbit coupling or a Hubbard U. VASP gives the energies, forces and stresses, and our own optimiser moves the atoms and the cell, with the stress corrected for the finite cutoff.", "caveats": ["This functional's exchange is a GGA's, which makes a magnetic insulator's gap far too narrow, or closes it. In our test rev-vdW-DF2 gave NiCl₂ 1.0 eV, where HSE06 gave 4.2."]}, "notes": ["This functional's exchange is a GGA's, which makes a magnetic insulator's gap far too narrow, or closes it. In our test rev-vdW-DF2 gave NiCl₂ 1.0 eV, where HSE06 gave 4.2."], "caution": "Some of these results are doubtful; see the notes after them.", "values": {"volume_Å3_per_atom": 18.48, "density_g_per_cm3": 4.26, "formation_energy_eV_per_atom": -2.811, "band_gap_eV": 0.32, "least_direct_gap_eV": 0.39, "magnetic_order": "ferromagnetic", "net_spin_moment_μB_per_formula_unit": 4.0, "largest_atomic_spin_moment_μB": 3.17}, "structure": {"cell": {"a": 9.043}, "sites": [["Cs", "8c", 0.25, 0.25, 0.25], ["K", "4a", 0, 0, 0], ["Mn", "4b", 0.5, 0.5, 0.5], ["F", "24e", 0.2842, 0, 0]], "relaxed_in": "vdW-DF-cx", "starting_structure": "a calculated one from the Materials Project", "before_relaxation": {"space_group": "Fm-3m", "cell": {"a": 9.218}, "sites": [["Cs", "8c", 0.25, 0.25, 0.25], ["K", "4a", 0, 0, 0], ["Mn", "4b", 0.5, 0.5, 0.5], ["F", "24e", 0.2842, 0, 0]]}}, "notes_on_the_results": {"notes": ["Relaxed Cs₂KMnF₆: space group Fm-3m, 10 atoms in the primitive cell, 18.48 Å³ per atom, 4.26 g/cm³", "Neighbours: Cs has 12 F at 3.21 Å [CsF₁₂ cuboctahedron]. K has 6 F at 2.57 Å [KF₆ octahedron]. Mn has 6 F at 1.95 Å [MnF₆ octahedron]. F has 1 Mn at 1.95 Å, 1 K at 2.57 Å and 4 Cs at 3.21 Å. The shortest Cs–K distance is 3.92 Å and Cs–Mn 3.92 Å.", "Formation energy: −2.811 eV per atom, from bcc Cs (space group Im-3m), bcc K (space group Im-3m), antiferromagnetic fcc Mn (space group Fm-3m, not its usual form) and F₂ molecules.", "Magnetism: undecided, since the lowest states are too close to rank with confidence. One has opposed spins and no net moment, and the results here are for another, which is ferromagnetic, with a net moment of 4.00 μB per formula unit (μ₀M = 0.252 T). The moments within atomic spheres, whose radii are about 0.4 of each atom's shortest bond and so grow with it, are Mn 3.17; F 0.05 and 0.01 μB.", "No state is clearly lower than this one, of those found from ten collinear starts. On one structure close to the final one, rougher runs with fewer k-points give the states these energies in meV per Mn, by the share of Mn–Mn pairs that are opposed: all at 6.36 Å, −21; half at 6.36 Å, −11.2; parallel, 0. With each relaxed and with the full k-points, the best other state lies 0.3 meV per Mn lower. That is within these runs' error, and here parallel spins are shown.", "The starting symmetry leaves electrons in a partly filled degenerate level, so strains that split it were tried too, and led to this state.", "Parallel spins gain 103 meV per Mn on leaving the crystal's symmetry, under which the electrons share a degenerate level's orbitals equally. That comes from filling some of those orbitals rather than others, together with the distortion, and mostly from the filling if the atoms hardly move.", "That distortion strains the crystal by up to 2.4% and shifts atoms by up to 0.07 Å, which is averaged out in the structure above. Before that averaging, Mn has 6 F (2 at 1.84 and 4 at 2.01 Å).", "Band gap (vdW-DF-cx): 0.32 eV, indirect, from L to X. Both edges belong to the majority spin. The least direct gap within one spin is 0.39 eV, at X."]}, "run_times": {"this_calculation": ["The learned potential PET-OMat, first guess at the structure, which DFT may not use (10 atoms): 10 s on 4 vCPUs (Intel Xeon).", "VASP, vdW-DF-cx single point, 11 runs (10 atoms, spin-polarised): from 26 s (3×3×3 k-mesh, light settings) to 2.5 min (7×7×7 k-mesh) on 16 vCPUs, summing to 15 min.", "VASP, vdW-DF-cx single point, 6 runs (20 atoms, spin-polarised): from 1.7 min (32 k-points, light settings) to 12 min (216 k-points) on 32 vCPUs (AMD EPYC), summing to 25 min.", "The learned potential PET-OMat, finite-difference Hessian to precondition DFT's relaxation, 2 runs (10 atoms): 9 to 11 s each on 4 vCPUs (AMD EPYC).", "VASP, vdW-DF-cx relaxation, 2 runs (10 atoms, 5×5×5 k-mesh, spin-polarised): 4.1 min (3 steps) and 12 min (8 steps) on 16 vCPUs.", "VASP, vdW-DF-cx single point with band energies (10 atoms, 5×5×5 k-mesh, bands at 92 k-points, spin-polarised): 5.3 min on 16 vCPUs (AMD EPYC).", "Together these used 23 vCPU-hours."]}}